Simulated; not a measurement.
{"formula": "Ti2GeSi3", "space_group": "Pmmn", "property": "surface energy and work function", "of": {"face": "(0 1 0)", "termination": "Ti2GeSi3, with Ti2GeSi3 at 1.79 Å beneath it as cut"}, "method": {"name": "r²SCAN on a slab", "program": "dft", "known_error": "In our r²SCAN tests, work functions were 0.2 eV too low on average and up to 0.7 (37 faces of 16 crystals), and five elements' mean surface energies within 21% of measurement; compounds' are untested."}, "notes": ["The surface stress is rough: in our test on one face of a metal, it went from 0.8 to 1.9 N/m with the mesh and the thickness.", "The slab is bare and stoichiometric. A learned potential (PET-OMat) chose its cut and starting positions, from which r²SCAN relaxed it. A reconstruction may have been missed, and no other thickness was tried."], "values": {"surface_energy_J_per_m2": 1.54, "work_function_eV": 4.49, "tensile_surface_stress_averaged_over_directions_N_per_m": 2.4, "outer_atoms_move_out_from_slab_middle_A": {"Ti": -0.1, "Ge": 0.21, "Si": {"least": -0.06, "greatest": 0.11}}}, "structure": {"origin_choice": 2, "cell": {"a": 3.553, "b": 3.582, "c": 13.816}, "sites": [["Ti", "2a", 0.25, 0.25, 0.1443], ["Ti", "2b", 0.25, 0.75, 0.3567], ["Ge", "2a", 0.25, 0.25, 0.8074], ["Si", "2a", 0.25, 0.25, 0.4999], ["Si", "2b", 0.25, 0.75, 0], ["Si", "2b", 0.25, 0.75, 0.6856]], "relaxed_in": "r²SCAN", "starting_structure": "an ordered model of a disordered alloy, made by putting other elements into a structure from the Materials Project or the Crystallography Open Database and relaxing it with the learned potential PET-OMat", "slab": {"atoms": 36, "thickness_A": 10.7, "surface_cell": {"a": 3.55, "b": 13.82, "gamma": 90.0}}}, "ground_state": {"method": "r²SCAN", "program": "dft", "energy_above_hull_meV_per_atom": 38, "magnetic_order": "none"}, "notes_on_the_results": {"notes": ["The cut breaks 16.3 Ti–Si (2.59 to 2.68 Å), 8.1 Si–Si (2.52 Å), 8.1 Ti–Ge (2.61 Å), 4.1 Ge–Si (2.46 Å) and 4.1 Ti–Ti (3.44 Å) bonds per nm², for the two new faces together."]}, "run_times": {"this_property": ["The learned potential PET-OMat, first guess at the structure, which DFT may not use (12 atoms): 10 s on 4 vCPUs (Intel Xeon).", "The learned potential PET-OMat, screening and relaxations of candidate slabs, 3 runs (at most 112 atoms): from 26 s (1 face) to 2.5 min (13 faces) on 16 vCPUs, summing to 3.4 min.", "r²SCAN relaxation in a fixed cell, 3 runs (cell with vacuum): from 13 s (12 atoms, 121 k-points, 5 steps) to 27 s (36 atoms, 33 k-points, 5 steps) on 16 vCPUs (AMD EPYC), summing to 66 s.", "r²SCAN single point, 6 runs: from 9 s (12 atoms, 1,280 k-points) to 65 s (36 atoms, 64 k-points, cell with vacuum) on 16 vCPUs, summing to 2.5 min.", "Together these used 1.9 vCPU-hours.", "These runs were for 3 cuts of its faces together."]}}